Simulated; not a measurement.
{"formula": "Sc0.5V0.5N", "space_group": "Fm-3m", "property": "random alloy", "of": {"alloy": "Sc1-xVxN", "x": 0.5}, "method": {"name": "r²SCAN on a special quasirandom cell of 64 atoms, at 0 K and without the entropy of mixing", "program": "The DFT code, and icet 4.0 for the arrangement", "known_error": "We have no test on such alloys, and in our tests on six alloys of two metals, the mixing energy missed the measured or fitted one by 17 meV per atom on average, and by 48 in Cu–Au."}, "notes": ["The cell's spins were started in the antiferromagnetic order that was found for VN. No other start was tried, so a lower state may exist, and a real alloy's spins may be disordered. The mixing energy is taken from each end member's own lowest state, which for ScN has no moments.", "In our tests on metals, r²SCAN made strong magnets' moments 14% too large on average, and gave moments to many that have no magnetic order, which can also shift a mixing energy.", "Without a U, r²SCAN's gap in a compound with moments on an open d shell can be several times too narrow, or missing.", "The distances are means over each shared site's 6 nearest atoms.", "The formation energy is relative to hcp Sc (ferromagnetic in r²SCAN, unlike the real metal; the moments lower it by about 40 meV per atom), bcc V and N₂ molecules."], "caution": "Some of these results are doubtful; see the notes after them.", "structure": {"cell": {"a": 4.323}, "sites": [[{"Sc": 0.5, "V": 0.5}, "4a", 0, 0, 0], ["N", "4b", 0.5, 0.5, 0.5]], "relaxed_in": "r²SCAN", "starting_structure": "one between the relaxed ScN and VN, both begun in the structure of ScN, which is a measured one from the Crystallography Open Database"}, "values": {"mixing_energy_meV_per_atom": 28.2, "interaction_parameter_eV_per_shared_site": 0.225, "formation_energy_eV_per_atom": -1.673, "net_spin_moment_μB_per_atom": 0.0, "mean_sizes_of_spin_moments_in_atomic_spheres_μB": {"V": 1.15}, "density_g_per_cm3": 5.09, "volume_Å3_per_atom": 10.1, "volume_above_vegards_law_percent": 0.0, "mean_nearest_neighbour_distances_Å": {"Sc–N": 2.19, "V–N": 2.14}}, "ground_state": {"method": "r²SCAN", "program": "dft", "energy_above_hull_meV_per_atom": 94}, "notes_on_the_results": {"notes": ["The cell has no gap in r²SCAN, so HSE06 wasn't run.", "By a learned potential, VN would distort in this structure and gain 23 meV per atom. Its energy and volume leave that out, while the alloy's cell was free to distort, so the mixing energy may be too low, and the departure from Vegard's law may be the distortion's.", "Among measured and predicted phases the hull is of ScN (Fm-3m) and VN (P-6m2), and lies 66 meV per atom below the end members in this structure, from which the mixing energy is taken.", "The mixing energy takes the end members on the cell's own k-points, and would be 28.0 meV per atom with them on their usual meshes. In our tests on small cells of metals, the k-points left errors of up to 4 meV per atom in the mixing energy.", "The structure is the supercell's average, in ScN's symmetry, and the atoms lie up to 0.18 Å from its sites. A learned potential took the relaxation's first steps, and DFT finished it.", "Another structure of this formula, one built by analogy with a form of ScTaN₂, in space group P6_3/mmc, lies 25 meV per atom below the crystal. That structure has a formation energy of −1.698 eV per atom and 9.7 Å³ per atom, and is listed with 8 atoms in its primitive cell. On its own mesh of k-points, that structure's gap is 0.1 eV in r²SCAN (a full calculation, which looks between those k-points, may find it up to 1 eV narrower, or closed)."]}, "run_times": {"this_property": ["r²SCAN single point, 17 runs: from 1 s (2 atoms, 7×7×7 k-mesh, spin-polarised) to 23 s (4 atoms, 1,728 k-points, spin-polarised, light settings) on 4 vCPUs, summing to 1.9 min.", "r²SCAN single point, 5 runs (spin-polarised): from 14 s (8 atoms, 1,024 k-points, light settings) to 47 min (64 atoms, 150 k-points) on 16 vCPUs, summing to 49 min.", "r²SCAN relaxation, 7 runs: from 2 s (2 atoms, 9×9×9 k-mesh, 4 steps) to 36 s (2 atoms, 23×23×23 k-mesh, spin-polarised, 5 steps) on 4 vCPUs, summing to 2.7 min.", "r²SCAN relaxation, 6 runs (spin-polarised): from 10 s (8 atoms, 600 k-points, 6 steps) to 57 min (64 atoms, 72 k-points, 6 steps) on 16 vCPUs (AMD EPYC), summing to 61 min.", "r²SCAN single point with band energies, 2 runs (2 atoms, 10×10×10 k-mesh): 1 s (bands at 12 k-points) and 2 s (bands at 177 k-points) on 4 vCPUs (Intel Xeon).", "r²SCAN single point with band energies (4 atoms, 6,912 k-points, bands at 499 k-points, spin-polarised): 19 s on 16 vCPUs (Intel Xeon).", "The learned potential PET-OMat, first guess at the structure, which DFT may not use (2 atoms): 7 s on 4 vCPUs (AMD EPYC).", "r²SCAN relaxation, with its SCF unconverged (2 atoms, 17×17×17 k-mesh, spin-polarised, 4 steps): 58 s on 4 vCPUs (AMD EPYC).", "r²SCAN relaxation, with its SCF unconverged, 2 runs (64 atoms, 72 k-points, spin-polarised): 37 min and 45 min (2 steps) on 16 vCPUs (AMD EPYC).", "The learned potential PET-OMat, relaxations of the shaken end members, with the choice of their supercell (64 atoms): 34 s on 4 vCPUs (AMD EPYC).", "icet and the learned potential PET-OMat, search for a special quasirandom structure, and its relaxation to start DFT from (64 atoms): 24 s on 4 vCPUs (AMD EPYC).", "r²SCAN relaxation, unconverged, 2 runs (64 atoms, 72 k-points, spin-polarised, 6 steps): 95 min to 3.4 h each on 32 vCPUs.", "Together these used 211 vCPU-hours.", "Its runs, timed or not, include those on its pure end members."]}}